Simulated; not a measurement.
{"formula": "URhIn", "space_group": "P-62m", "property": "orbital make-up of the electronic states", "method": {"name": "r²SCAN, with Löwdin's projections of the states", "program": "our DFT code", "known_error": "In our tests on 61 crystals, our DFT code and VASP agreed within 0.05 eV on a centre and 1 point on a share nine times in ten, but another choice of orbitals often changes a share by 10 to 60% of itself, and typically moves a centre by 0.1 eV, or by 0.3 for an early metal's d and 0.7 for a metal's p."}, "notes": ["Our DFT code projects the states on free atoms' orbitals, made orthogonal by Löwdin's method, and our own script averages over energy, so counts and shares are approximate.", "A shell's centre is the mean energy of the middle 80% of its filled states, over all its element's atoms, and its marks are the means around their 10% and 90% points. Its count includes its share of the bonds, so a formally empty shell has one too.", "Energies are from the Fermi level, and states are counted down to −12 eV, or −17 for U 6d, In 5s and In 5p. A shell may have gaps between its marks, so its centre is a mean and needn't be a level. Weight in a distant band can pull a mark far out, and the centre too.", "In reality the 5f states of U are much changed by spin–orbit coupling and by correlation, which are left out, so their figures are only a rough guide.", "Densities of states are of both spins, and are converged to about 5%, except beside narrow peaks and in dips. Those at the Fermi level are averaged over about 0.1 eV, so beside a steep edge they take in its tail.", "The rest of the states lies in shells that aren't named, such as most elements' outer s, or in no orbital, as between the atoms. Most metals' empty p shells aren't projected on, so their neighbours' counts and shares take in part of that weight.", "The d shell of U is wide enough to take in part of the neighbours' states, so its weight in the filled states and at the Fermi level can be too high.", "These states are calculated without spin–orbit coupling, which would split In 5p.", "The remaining notes are on the crystal's structure and ground state.", "A partly filled 5f shell has several states in r²SCAN, and a calculation can end in one that is up to 0.1 eV per atom above the lowest, with another gap and another ranking of the magnetic orders. In our tests, r²SCAN's volumes for metals with moments on uranium ran from 4% too small to 7% too large.", "DFT can miss strong correlation in the 5f bands of uranium, so the real states at the Fermi level may be quite different.", "r²SCAN can give a metal moments that are too large, or that the real one lacks, and can choose the wrong order."], "caution": "The crystal's structure or ground state is in some doubt; see the notes after the results.", "structure": {"cell": {"a": 7.492, "c": 3.949}, "sites": [["U", "3f", 0.4144, 0, 0], ["Rh", "1a", 0, 0, 0], ["Rh", "2d", "1/3", "2/3", 0.5], ["In", "3g", 0.749, 0, 0.5]], "relaxed_in": "r²SCAN", "starting_structure": "a calculated one from the Materials Project"}, "values": {"filled_shells": {"U 6d": {"electrons_per_atom": 2.6, "centre_eV": -2.54, "lower_mark_eV": -5.7, "upper_mark_eV": -0.4}, "U 5f": {"electrons_per_atom": 2.9, "centre_eV": -0.69, "lower_mark_eV": -2.3, "upper_mark_eV": -0.2}, "Rh 4d": {"electrons_per_atom": 8.2, "centre_eV": -2.64, "lower_mark_eV": -3.7, "upper_mark_eV": -1.5}, "In 5s": {"electrons_per_atom": 1.0, "centre_eV": -5.91, "lower_mark_eV": -7.7, "upper_mark_eV": -1.9}, "In 5p": {"electrons_per_atom": 1.9, "centre_eV": -2.56, "lower_mark_eV": -5.3, "upper_mark_eV": -0.4}}, "states_at_the_fermi_level_per_eV_per_atom": 0.99, "mean_states_per_eV_per_atom_in_ranges_from_the_fermi_level": {"−1.5 to 0 eV": 1.1, "−0.3 to 0 eV": 1.14, "0 to 0.3 eV": 0.92, "0 to 1.5 eV": 1.35}, "shares_at_the_fermi_level_percent": {"U 5f": 57, "U 6d": 16, "In 5p": 13, "Rh 4d": 9, "In 5s": 1, "the rest": 4}, "states_at_the_fermi_level_per_eV_per_atom_of_its_element": {"U 6d": 0.48, "U 5f": 1.69, "Rh 4d": 0.27, "In 5s": 0.027, "In 5p": 0.39}}, "ground_state": {"method": "r²SCAN", "program": "our DFT code", "energy_above_hull_meV_per_atom": 20, "magnetic_order": "antiferromagnetic"}, "repeats": [{"of": "the analysis of the shells", "report": ["Our own script projected VASP's r²SCAN states of our DFT code's structure on free atoms' orbitals, made orthogonal by Löwdin's method, so counts and shares are approximate.", "Filled states per atom, of the shells that this analysis covers, with their centre, and in brackets their mean energies around the 10% and the 90% mark: U 6d, 2.7 electrons at −2.58 eV (−5.84 to −0.42); U 5f, 2.9 electrons at −0.69 eV (−2.31 to −0.15); Rh 4d, 8.2 electrons at −2.64 eV (−3.75 to −1.47); In 5s, 1.0 electrons at −5.90 eV (−7.72 to −1.92); In 5p, 1.8 electrons at −2.56 eV (−5.41 to −0.41).", "Energies are from the Fermi level, and states are counted down to −12 eV, or −17 for U 6d, In 5s and In 5p. A shell may have gaps between its marks, and a little weight in a distant band can pull either one far out. The d shell of U is wide enough to take in part of its neighbours' states, so its count can be too high.", "In reality the 5f states of U are much changed by spin–orbit coupling and by correlation, which are left out, so their figures are only a rough guide."]}, {"of": "the analysis of the Fermi level", "report": ["Our own script projected VASP's r²SCAN states of our DFT code's structure on free atoms' orbitals, made orthogonal by Löwdin's method, so counts and shares are approximate.", "States at the Fermi level, per eV and per atom of each element: U 6d 0.436, U 5f 1.530, Rh 4d 0.237, In 5s 0.024 and In 5p 0.343. So the states there are 16% U 6d, 57% U 5f, 9% Rh 4d, 1% In 5s, 13% In 5p and 4% in other orbitals. The d shell of U is wide enough to take in part of its neighbours' states, so its share can be too high.", "All the states, of both spins, per eV and atom: 0.892 at the Fermi level. Below it they average 1.138 over 0.3 eV and 1.100 over 1.5 eV, and above it 0.907 and 1.324.", "Within 1.5 eV of the Fermi level, and averaged over about 0.1 eV, that density is highest (2.81) at the upper end of that range. It is lowest (0.48) at −1.20 eV.", "In reality the 5f states of U are much changed by spin–orbit coupling and by correlation, which are left out, so their figures are only a rough guide."]}], "notes_on_the_results": {"notes": ["Within 1.5 eV of the Fermi level the density of states, per eV and atom and averaged over about 0.1 eV, is highest (2.66) at the upper end of that range. Within 1.5 eV of the Fermi level it is lowest (0.48) at −1.20 eV.", "The remaining notes are on the crystal's structure and ground state.", "The ground state's moments on uranium are the spins alone, without the orbital moments that spin–orbit coupling brings. The real moments on uranium, and their order, may be quite different, and in many such metals they vanish.", "In its magnetic order, a distortion strains the crystal by up to 0.3% and shifts atoms by up to 0.04 Å, which is averaged out in the structure that is given."]}, "run_times": {"this_property": ["Our DFT code, r²SCAN single point with density of states (18 atoms, 6×6×6 k-mesh, 10×10×10 k-mesh for the density of states, spin-polarised): 6.2 min on 16 vCPUs (Intel Xeon)."]}}